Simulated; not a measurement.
{"formula": "GeSe", "space_group": "Pnma", "property": "a dopant's or impurity's charge states, levels and formation energy", "of": {"defect": "B on Se's site"}, "series": ["Guests on Se's site in GeSe (Pnma)", "B on Se's site in different crystals"], "results": {"r²SCAN+rVV10": {"method": {"name": "r²SCAN+rVV10 supercell at one k-point, searched from several starting structures in PBEsol, corrected for its size, and set against HSE06's band edges", "program": "VASP 6.6.1 for the supercells and the alignment of the band edges, and our DFT code for the host's permittivities, gap in HSE06 and competing phases, with our own scripts for the search, the relaxations and the size correction", "known_error": "As it's run here, against 16 measured levels of s and p elements on a site (12 in Si or Ge), this method was 0.09 eV off on average, or 7% of the gap (34% at worst), where guessing mid-gap is 31% off. That passed our mark. It gave no value for 2 more. The tests of the method as it's run here weren't blind: the calculation, and our rules for which values count, were refined after results on those cases had been seen, though nothing was fitted to them. Formation energies were checked only for 8 interstitial 3d metals in Si, and were 0.43 eV (16%) from measured ones on average, and mostly too low.", "formation_energies": "They are VASP's, and aren't shifted to our DFT code's, since no repeat in that code gave one. Only one of the host's elements is set by our DFT code's formation energy of the host. VASP's PAW files here are lighter, and on 247 binary compounds such files' formation energies differed from our DFT code's by 2% on average, but by up to 0.6 eV an ion in oxides."}, "values": {"stable_charges": null, "transition_levels": null, "formation_energy_with_fermi_level_at_valence_band_top_eV": null, "formation_energy_with_fermi_level_in_mid_gap_eV": null}}, "HSE06": {"method": {"name": "HSE06 supercell at one k-point, with the atoms relaxed from where r²SCAN+rVV10 left them after a search in PBEsol, and corrected for its size", "program": "Our DFT code, after the semilocal runs in VASP 6.6.1, with our own scripts for the search, the relaxations and the size correction", "known_error": "As it's run here, against 18 measured levels of s and p elements on a site (13 in Si or Ge), this method was 0.08 eV off on average, or 9% of the gap (36% at worst), and mostly too high, where guessing mid-gap is 32% off. That passed our mark. The tests of the method as it's run here weren't blind: the calculation, and our rules for which values count, were refined after results on those cases had been seen, though nothing was fitted to them."}, "values": {"stable_charges": null, "transition_levels": null}}, "DD-RSH-CAM": {"method": {"name": "DD-RSH-CAM supercell at one k-point, with the atoms relaxed from where r²SCAN+rVV10 left them after a search in PBEsol, and corrected for its size", "program": "Our DFT code, after the semilocal runs in VASP 6.6.1, with our own scripts for the search, the relaxations and the size correction", "known_error": "As it's run here, against 16 measured levels of s and p elements on a site (13 in Si or Ge), this method was 0.10 eV off on average, or 10% of the gap (42% at worst), and mostly too high, where guessing mid-gap is 31% off. That passed our mark. It gave no value for 2 more. The tests of the method as it's run here weren't blind: the calculation, and our rules for which values count, were refined after results on those cases had been seen, though nothing was fitted to them."}, "values": {"stable_charges": null, "transition_levels": null}}}, "explaining_quantities": {"about": "These are for the first supercell, and the charges that came out stable, except those whose energy is only an estimate. Each functional relaxes from the last one's structure, and stops once it's predicted to gain under 8 meV more (16 in r²SCAN, after its first step), so distances may be a few hundredths of an Å off its own minimum, or still the last one's. One k-point can split bonds that should be equal, by as much as 6% for a soft centre in a narrow gap, and so a splitting of that size doesn't show a real distortion. A guest's move off its site may be false too. Orbitals are Kohn–Sham ones at the supercell's one k-point, which misses the band edges, and count from that functional's own valence-band top with no correction for the cell's charge, so they aren't transition levels. The nearest atoms needn't all be bonded.", "host_band_edges_on_r²SCAN+rVV10's_structure_with_the_mean_potentials_aligned": {"r²SCAN+rVV10": {"valence_band_top_eV": 0.0, "conduction_band_bottom_eV": 1.02}, "HSE06": {"valence_band_top_eV": -0.15, "conduction_band_bottom_eV": 1.21}}, "r²SCAN+rVV10": {"moments_and_shares": "within VASP's atomic spheres", "nearest_atoms_of_the_replaced_atom_Å": {"Ge": [2.54, 2.55, 2.56]}, "by_charge": {"+3": {"is_settled": false, "nearest_atoms_Å": {"Se": [2.01], "Ge": [2.17, 2.26]}, "guest_off_its_site_Å": 1.56, "largest_move_of_a_host_atom_Å": 1.42, "the_cell's_moment_μB": 0, "highest_filled_orbital": {"eV": -0.17, "percent_on_the_guest": 1}, "lowest_empty_orbital": {"eV": 0.91, "percent_on_the_guest": 11}}, "0": {"is_settled": false, "nearest_atoms_Å": {"Ge": [2.13, 2.2], "Se": [2.19]}, "guest_off_its_site_Å": 1.13, "largest_move_of_a_host_atom_Å": 0.73, "the_cell's_moment_μB": 1, "moment_on_the_guest_μB": 0.1, "highest_filled_orbital": {"eV": 0.2, "percent_on_the_guest": 11}, "lowest_empty_orbital": {"eV": 0.6, "percent_on_the_guest": 12}}, "-2": {"is_settled": false, "nearest_atoms_Å": {"Ge": [2.13, 2.14]}, "guest_off_its_site_Å": 0.27, "largest_move_of_a_host_atom_Å": 1.49, "the_cell's_moment_μB": 1, "moment_on_the_guest_μB": 0.12, "highest_filled_orbital": {"eV": 0.17, "percent_on_the_guest": 11}, "lowest_empty_orbital": {"eV": 0.53, "percent_on_the_guest": 13}}, "-3": {"is_settled": false, "nearest_atoms_Å": {"Ge": [2.09, 2.13]}, "guest_off_its_site_Å": 0.27, "largest_move_of_a_host_atom_Å": 1.53, "the_cell's_moment_μB": 0, "highest_filled_orbital": {"percent_on_the_guest": 11}, "lowest_empty_orbital": {"eV": 1.37, "percent_on_the_guest": 0}}}}, "HSE06": {"moments_and_shares": "Hirshfeld's and Voronoi's, in our DFT code", "nearest_atoms_of_the_replaced_atom_Å": {"Ge": [2.53, 2.55, 2.56]}, "by_charge": {"+3": {"is_settled": false, "nearest_atoms_Å": {"Se": [2.0], "Ge": [2.17, 2.26]}, "guest_off_its_site_Å": 1.55, "largest_move_of_a_host_atom_Å": 1.39, "the_cell's_moment_μB": 0, "highest_filled_orbital": {"eV": -0.16, "percent_on_the_guest": 3}, "lowest_empty_orbital": {"eV": 1.31, "percent_on_the_guest": 11}}, "0": {"is_settled": false, "nearest_atoms_Å": {"Ge": [2.19], "Se": [2.18]}, "guest_off_its_site_Å": 1.12, "largest_move_of_a_host_atom_Å": 0.68, "the_cell's_moment_μB": 1, "moment_on_the_guest_μB": 0.12, "highest_filled_orbital": {"eV": 0.22, "percent_on_the_guest": 11}, "lowest_empty_orbital": {"percent_on_the_guest": 13}}, "-2": {"is_settled": false, "nearest_atoms_Å": {"Ge": [2.13]}, "guest_off_its_site_Å": 0.31, "largest_move_of_a_host_atom_Å": 1.48, "the_cell's_moment_μB": 1, "moment_on_the_guest_μB": 0.16, "highest_filled_orbital": {"eV": 0.19, "percent_on_the_guest": 13}, "lowest_empty_orbital": {"eV": 0.82, "percent_on_the_guest": 16}}, "-3": {"is_settled": false, "nearest_atoms_Å": {"Ge": [2.09, 2.13]}, "guest_off_its_site_Å": 0.3, "largest_move_of_a_host_atom_Å": 1.52, "the_cell's_moment_μB": 0, "highest_filled_orbital": {"percent_on_the_guest": 14}, "lowest_empty_orbital": {"eV": 1.75, "percent_on_the_guest": 1}}}}, "DD-RSH-CAM": {"moments_and_shares": "Hirshfeld's and Voronoi's, in our DFT code", "nearest_atoms_of_the_replaced_atom_Å": {"Ge": [2.54, 2.55, 2.57]}, "by_charge": {"+3": {"is_settled": false, "nearest_atoms_Å": {"Se": [2.0], "Ge": [2.18, 2.27]}, "guest_off_its_site_Å": 1.56, "largest_move_of_a_host_atom_Å": 1.39, "the_cell's_moment_μB": 0, "highest_filled_orbital": {"eV": -0.14, "percent_on_the_guest": 3}, "lowest_empty_orbital": {"eV": 1.28}}, "0": {"is_settled": false, "nearest_atoms_Å": {"Ge": [2.13, 2.2], "Se": [2.18]}, "guest_off_its_site_Å": 1.12, "largest_move_of_a_host_atom_Å": 0.7, "the_cell's_moment_μB": 1, "moment_on_the_guest_μB": 0.12, "highest_filled_orbital": {"percent_on_the_guest": 11}, "lowest_empty_orbital": {"percent_on_the_guest": 12}}, "-2": {"is_settled": false, "nearest_atoms_Å": {"Ge": [2.13, 2.14]}, "guest_off_its_site_Å": 0.31, "largest_move_of_a_host_atom_Å": 1.47, "the_cell's_moment_μB": 1, "moment_on_the_guest_μB": 0.15, "highest_filled_orbital": {"eV": 0.21, "percent_on_the_guest": 12}, "lowest_empty_orbital": {"eV": 0.84, "percent_on_the_guest": 15}}, "-3": {"is_settled": false, "nearest_atoms_Å": {"Ge": [2.09, 2.14]}, "guest_off_its_site_Å": 0.3, "largest_move_of_a_host_atom_Å": 1.52, "the_cell's_moment_μB": 0, "highest_filled_orbital": {"eV": 0.27, "percent_on_the_guest": 13}, "lowest_empty_orbital": {"eV": 1.7, "percent_on_the_guest": 1}}}}}, "structure": {"host": {"relaxed_in": "r²SCAN+rVV10", "relaxed_by": "our DFT code", "cell": {"a": 10.967, "b": 3.797, "c": 4.549}, "sites": [["Ge", "4c", 0.1245, 0.25, 0.1161], ["Se", "4c", 0.3517, 0.25, 0.9891]], "starting_structure": "a measured one from the Crystallography Open Database"}, "defect_in_r²SCAN+rVV10": {"supercell_vectors_Å": [[0.0, -3.797, -9.098], [0.0, -11.391, 0.0], [-10.967, 0.0, -4.549]], "the_16_nearest_atoms_from_the_guest_by_charge_Å": {"+3, not settled": [["Se", -0.53, 1.14, -1.54], ["Se", 0.26, 0.96, 1.75], ["Ge", 1.01, -1.73, -0.84], ["Ge", -1.66, -0.93, 1.21], ["Se", -1.07, -2.37, -2.0], ["Ge", -0.64, 3.24, 0.75], ["Ge", 2.5, 2.04, -1.35], ["Ge", -0.97, -0.41, -3.54], ["Se", -0.79, -2.6, 2.93], ["Ge", -3.79, 1.3, -0.04], ["Se", 1.28, -3.89, 0.43], ["Se", 1.75, 3.8, 0.24], ["Se", 1.6, -0.44, -3.96], ["Ge", 1.8, -2.3, 3.48], ["Ge", -3.81, -2.47, -0.08], ["Se", -4.25, -0.57, -1.7]], "0, not settled": [["Ge", -1.63, 0.27, 1.33], ["Ge", 1.52, -1.44, -0.36], ["Se", -1.28, -1.18, -1.33], ["Ge", 0.67, 1.87, -0.94], ["Se", -1.65, 2.33, -1.72], ["Se", 0.69, -3.52, 0.86], ["Ge", -1.85, 0.36, -3.27], ["Se", -1.53, -1.52, 3.1], ["Se", 0.65, 0.41, -3.78], ["Se", -1.45, 2.15, 3.02], ["Ge", 3.54, 0.33, -1.94], ["Se", 0.58, 3.95, 0.72], ["Ge", 0.95, -1.47, 3.66], ["Ge", -1.8, -3.44, 1.4], ["Se", 3.86, -1.53, 1.13], ["Ge", 1.01, 2.3, 3.67]], "-2, not settled": [["Ge", 1.59, -0.04, 1.38], ["Ge", 0.27, -1.69, -1.25], ["Ge", -2.06, -0.02, 0.55], ["Ge", 0.2, 1.68, -1.31], ["Se", -2.22, -1.94, -2.0], ["Se", -2.29, 1.9, -2.0], ["Se", 3.08, 1.89, 0.33], ["Ge", 0.21, -1.89, 3.11], ["Se", 3.06, -2.0, 0.35], ["Se", -2.12, 1.81, 2.41], ["Ge", 0.29, 1.92, 3.18], ["Se", -2.2, -1.86, 2.41], ["Se", -0.09, 3.78, 0.19], ["Se", -0.09, -3.81, 0.22], ["Ge", 2.9, -0.13, -2.5], ["Se", -0.19, 0.01, -4.22]], "-3, not settled": [["Ge", -1.99, 0.01, 0.56], ["Ge", 1.55, -0.02, 1.4], ["Ge", 0.35, -1.63, -1.31], ["Ge", 0.26, 1.65, -1.33], ["Se", -2.2, -1.94, -2.01], ["Ge", 0.15, -1.86, 3.05], ["Se", -2.28, 1.92, -2.01], ["Se", 3.13, 1.91, 0.31], ["Ge", 0.24, 1.94, 3.16], ["Se", 3.12, -2.01, 0.35], ["Se", -2.16, 1.83, 2.44], ["Se", -2.25, -1.84, 2.41], ["Se", -0.08, -3.79, 0.26], ["Se", -0.07, 3.79, 0.25], ["Ge", 2.95, -0.14, -2.49], ["Se", -0.17, 0.04, -4.23]]}}}, "notes": {"on all the methods": ["Charges from +3 to −3 were calculated, in a supercell of 48 atoms whose images lie 9.9 Å apart. There, at one mean-value k-point, away from Γ, VASP relaxed 49 defect structures with PBEsol, and then, with r²SCAN+rVV10, the best at each charge that the defect held. A relaxation stops, often at its first step in the second functional, once it is predicted to gain under 4 meV more in the first or 8 meV in the second (16 after its first step), and that gain is counted. One that runs out of steps may have up to 50 meV left. The size correction (after Kumagai and Oba) uses a static permittivity of 17 to 22 by axis.", "No charge more positive than +3 was calculated, though it may reach one, so a level may be missing, and the formation energy too high.", "Only the nearest neighbours are listed, so longer bonds may be left out.", "Every value leaves out spin–orbit coupling, which in r²SCAN+rVV10 narrows the host's gap by 0.02 eV (2%).", "The host was relaxed with its symmetry kept. On a coarser k-mesh that both codes took, VASP's gap with the supercell's PAW files differs from our DFT code's in HSE06 by −0.004 eV (−0.3%), and in DD-RSH-CAM by +0.037 eV (+2.8%).", "DD-RSH-CAM's share of exact exchange comes from the electronic permittivity in r²SCAN, and wasn't made self-consistent. Fitted to the screening in the random-phase approximation on r²SCAN's bands, its inverse range is 1.23 Å⁻¹.", "The search can miss a lower structure. In the quickest 59 settled defects of a random sample, twelve further random starting structures at each charge that they held lowered the least energy at some Fermi level by over 0.1 eV in 8, in r²SCAN's first supercell, and by up to 1.3 eV (26% of that gap). This record's search had no such random structures.", "These energies are the first supercell's alone, at one k-point. ", "To scale any error here, 0.1 eV is 7.4% of this crystal's gap in HSE06. The tests and other runs of ours that the methods' notes cite mostly used earlier builds of the programs."], "on r²SCAN+rVV10": ["The band edges are HSE06's, by our DFT code, 1.4 eV apart, with the top placed by VASP. Aligned by the mean electrostatic potential, HSE06's valence-band top lies 0.15 eV below r²SCAN+rVV10's, and its conduction-band bottom 0.19 eV above r²SCAN+rVV10's, whose gap is 1.02 eV with the supercell's settings. Unless it is said below, a deep level stays put while those edges move, so its depth changes by that edge's shift.", "The defect's levels aren't settled, since at a charge of −1 a rearrangement reached the far half of the cell. Started from the same rearrangement, the perfect supercell gains nothing that matters in PBEsol, so the rearrangement is the defect's own, and reaches too far for this cell.", "The study goes on without counting those runs of the defect, so none of the numbers below is settled. As the Fermi level rises through the gap, the defect's charge goes from +3 to 0, then −2, then −3. (+3/0) lies 0.25 eV above the valence-band top and 1.11 eV below the conduction-band bottom. It takes more than one electron at once (negative U), and there the charge +2 lies 0.45 eV higher and +1 lies 0.12 eV higher. (0/−2) lies 0.45 eV above the valence-band top and 0.90 eV below the conduction-band bottom. It takes more than one electron at once (negative U), and there the charge −1 lies 0.17 eV higher. (−2/−3) lies 0.92 eV above the valence-band top and 0.44 eV below the conduction-band bottom.", "At a charge of +3, it has 2 Se at 2.00 Å and 2 Ge at 2.17 to 2.26 Å, where Se had 3 Ge at 2.56 Å (of which 1 Ge is now 3.50 Å away), and lies 1.6 Å off the site, and one Se atom has moved 1.4 Å towards the defect's site.", "These energies put the crystal 12 meV per atom above its competing phases of other formulas, which is within the functional's error, so it is taken as level with them, which narrows the chemical potentials' range or fixes them.", "At a charge of +2 the defect can capture a hole from the valence-band top, which frees 0.70 eV. Its luminescence isn't settled, since its levels aren't, so these numbers are only for information. The atoms then move, by 11.4 amu^½ Å in mass-weighted distance, and give 0.71 eV to phonons, which is more than that, so it gives off no light. Of that relaxation, 0.12 eV is the correction for the cell's size, mostly for the ions' polarisation beyond it. The motion and its forces are only those within the cell. By the forces that set off that motion, the phonons' mean energy is 9 meV, and so the Huang–Rhys factor is 81. The two states' parabolas cross 0.00 eV up, which is the classical barrier to capture without light. Any error in HSE06's gap passes into these energies. This capture is at the level (+3/+2), 0.70 eV above the valence-band top and 0.65 eV below the conduction-band bottom. That isn't among the levels above, since the state at a charge of +2 misses being stable by 0.45 eV where it comes nearest.", "At a charge of +3, +2, +1, −1, −2 and −3 at least one starting structure didn't settle, or moved atoms too far out for this cell, and is left out. That near the valence-band top, and at so high a charge, (+3/0) may not lie in the gap at all, given the error of the correction for the cell's size.", "These further numbers aren't settled. Another state at a charge of −1 isn't counted, since a rearrangement reached the far half of the cell. If it is counted, then by r²SCAN+rVV10's own states, at +3, +2, +1, 0, −1, −2 and −3, (0/−1) lies 0.35 eV above the valence-band top, and (−1/−2) lies 0.55 eV above the valence-band top.", "The chemical potentials rest on energies at 0 K in r²SCAN+rVV10, by our DFT code, of the elements, the host and any competing phases, each relaxed within its symmetry and searched for lower magnetic states in small cells. Those phases were picked from lists of known and predicted crystals by earlier calculations and learned potentials' estimates, so one may have been missed. Unmeasured cells that seem to be only the host with a little of the guest weren't counted.", "The potentials depend on a compound of which our lists have no measured structure. If it isn't really so stable, the defect would usually cost less."], "on HSE06": ["The defect's levels aren't settled, since at a charge of −1 a rearrangement reached the far half of the cell. Started from the same rearrangement, the perfect supercell gains nothing that matters in PBEsol, so the rearrangement is the defect's own, and reaches too far for this cell. The study goes on without counting those runs of the defect, so none of the numbers below is settled.", "Our DFT code then relaxed the perfect cell and eight of the defect's structures in HSE06, on the same lattice but without dispersion forces. The perfect cell's atoms moved by up to 0.02 Å, which gained 0.01 eV, and the defect's structures were given the same moves beforehand. The valence-band top and the gap of 1.37 eV are HSE06's by our DFT code for the crystal's own cell, whose atoms were relaxed likewise, but on a k-mesh and with its symmetry kept. That widened the gap by 0.01 eV.", "At each structure's end our DFT code searched for a lower electronic state, with the net spin free. The atoms were held in that search, so it can miss a state that is lower only once they have moved. For the states that count it found none more than 0.03 eV lower.", "As the Fermi level rises through the gap, the defect's charge goes from +3 to 0, then −2, then −3. (+3/0) lies 0.34 eV above the valence-band top and 1.02 eV below the conduction-band bottom. It takes more than one electron at once (negative U), and there the charge +2 lies 0.27 eV higher and +1 lies 0.01 eV higher. (0/−2) lies 0.57 eV above the valence-band top and 0.79 eV below the conduction-band bottom. It takes more than one electron at once, but there the charge −1 lies 0.09 eV higher, so near that a negative U isn't shown. (−2/−3) lies 0.93 eV above the valence-band top and 0.43 eV below the conduction-band bottom.", "Counting from the valence-band top, the study from r²SCAN+rVV10's energies, in HSE06's gap of 1.36 eV on r²SCAN's structure, has (+3/0) at 0.25 eV; (0/−2) at 0.45 eV; (−2/−3) at 0.92 eV.", "At a charge of −2, with one unpaired electron and 49% of the atoms' spin on one B and three Ge, it has 4 Ge at 2.10 to 2.13 Å, where Se had 3 Ge at 2.55 Å, and lies 0.3 Å off the site, and one Ge atom has moved 1.5 Å towards the defect's site.", "The defect's own relaxation in HSE06 gained 0.03 eV at +3, 0.02 eV at +2, 0.03 eV at +1, 0.03 eV at 0, 0.03 eV at −1, 0.02 eV at −2 and 0.02 eV at −3.", "At a charge of 0 the defect can capture an electron from the conduction-band bottom, which frees 0.71 eV. Its luminescence isn't settled, since its levels aren't, so these numbers are only for information. The atoms then move, by 4.7 amu^½ Å in mass-weighted distance, and give 0.25 eV to phonons, so the emission peaks at 0.45 eV. Of that relaxation, 0.05 eV is the correction for the cell's size, mostly for the ions' polarisation beyond it. The motion and its forces are only those within the cell. By the forces that set off that motion, the phonons' mean energy is 25 meV, and so the Huang–Rhys factor is 10. That makes the band 0.19 eV wide at half its height in the cold, and 0.28 eV at 300 K. The two states' parabolas cross 0.20 eV up, which is the classical barrier to capture without light. Any error in HSE06's gap passes into these energies. This capture is at the level (0/−1), 0.66 eV above the valence-band top and 0.71 eV below the conduction-band bottom. That isn't among the levels above, since the state at a charge of −1 misses being stable by 0.09 eV where it comes nearest. In that state, it has 3 Ge at 2.10 to 2.20 Å and 1 Se at 2.29 Å, where Se had 3 Ge at 2.55 Å, and lies 0.9 Å off the site.", "At a charge of +3, +2, +1, −1, −2 and −3 at least one starting structure didn't settle, or moved atoms too far out for this cell, and is left out.", "These further numbers aren't settled. Another state at a charge of −1 isn't counted, since a rearrangement reached the far half of the cell before the hybrid's own relaxation. If it is counted, then by HSE06's own states, at +3, +2, +1, 0, −1, −2 and −3, (0/−1) lies 0.46 eV above the valence-band top, and (−1/−2) lies 0.68 eV below the conduction-band bottom."], "on DD-RSH-CAM": ["The defect's levels aren't settled, since at a charge of −1 a rearrangement reached the far half of the cell. Started from the same rearrangement, the perfect supercell gains nothing that matters in PBEsol, so the rearrangement is the defect's own, and reaches too far for this cell. The study goes on without counting those runs of the defect, so none of the numbers below is settled.", "Our DFT code then relaxed the perfect cell and eight of the defect's structures in DD-RSH-CAM, on the same lattice but without dispersion forces. The perfect cell's atoms moved by up to 0.02 Å, which gained 0.01 eV, and the defect's structures were given the same moves beforehand. The valence-band top and the gap of 1.31 eV are DD-RSH-CAM's by our DFT code for the crystal's own cell, whose atoms were relaxed likewise, but on a k-mesh and with its symmetry kept. That hardly changed the gap. DD-RSH-CAM's share of exact exchange falls from 100% at short range to 8% at long range, which is the inverse of the crystal's electronic permittivity, and is half way between at 0.4 Å.", "At each structure's end our DFT code searched for a lower electronic state, with the net spin free. The atoms were held in that search, so it can miss a state that is lower only once they have moved. For the states that count it found none more than 0.03 eV lower.", "As the Fermi level rises through the gap, the defect's charge goes from +3 to 0, then −2, then −3. (+3/0) lies 0.36 eV above the valence-band top and 0.95 eV below the conduction-band bottom. It takes more than one electron at once (negative U), and there the charge +2 lies 0.25 eV higher and +1 lies 0.00 eV higher. (0/−2) lies 0.56 eV above the valence-band top and 0.74 eV below the conduction-band bottom. It takes more than one electron at once, but there the charge −1 lies 0.09 eV higher, so near that a negative U isn't shown. (−2/−3) lies 0.94 eV above the valence-band top and 0.36 eV below the conduction-band bottom.", "Counting from the valence-band top, the study from r²SCAN+rVV10's energies, in HSE06's gap of 1.4 eV, has (+3/0) at 0.25 eV; (0/−2) at 0.45 eV; (−2/−3) at 0.92 eV. That puts (+3/0) 1.11 eV, (0/−2) 0.90 eV and (−2/−3) 0.44 eV below HSE06's conduction-band bottom.", "At a charge of −2, with one unpaired electron and 54% of the atoms' spin on one B and four Ge, it has 4 Ge at 2.10 to 2.14 Å, where Se had 3 Ge at 2.56 Å, and lies 0.3 Å off the site, and one Ge atom has moved 1.5 Å towards the defect's site.", "The defect's own relaxation in DD-RSH-CAM gained 0.03 eV at +3, 0.02 eV at +2, 0.02 eV at +1, 0.02 eV at 0, 0.03 eV at −1, 0.02 eV at −2 and 0.02 eV at −3.", "At a charge of 0 the defect can capture an electron from the conduction-band bottom, which frees 0.65 eV. Its luminescence isn't settled, since its levels aren't, so these numbers are only for information. The atoms then move, by 4.8 amu^½ Å in mass-weighted distance, and give 0.23 eV to phonons, so the emission peaks at 0.43 eV. Of that relaxation, 0.04 eV is the correction for the cell's size, mostly for the ions' polarisation beyond it. The motion and its forces are only those within the cell. By the forces that set off that motion, the phonons' mean energy is 24 meV, and so the Huang–Rhys factor is 9.6. That makes the band 0.17 eV wide at half its height in the cold, and 0.26 eV at 300 K. The two states' parabolas cross 0.20 eV up, which is the classical barrier to capture without light. Any error in DD-RSH-CAM's gap passes into these energies. This capture is at the level (0/−1), 0.65 eV above the valence-band top and 0.65 eV below the conduction-band bottom. That isn't among the levels above, since the state at a charge of −1 misses being stable by 0.09 eV where it comes nearest.", "At a charge of +3, +2, +1, −1, −2 and −3 at least one starting structure didn't settle, or moved atoms too far out for this cell, and is left out.", "These further numbers aren't settled. Another state at a charge of −1 isn't counted, since a rearrangement reached the far half of the cell before the hybrid's own relaxation. If it is counted, then by DD-RSH-CAM's own states, at +3, +2, +1, 0, −1, −2 and −3, (0/−1) lies 0.45 eV above the valence-band top, and (−1/−2) lies 0.63 eV below the conduction-band bottom."]}, "run_times": ["HSE06 single point, with a search for lower states, in our DFT code, 2 runs (48 atoms): 56 to 322 s each on 8 vCPUs (AMD EPYC, Intel Xeon).", "HSE06 relaxation, with a search for lower states, in our DFT code, 9 runs (48 atoms): 191 to 800 s each on 8 vCPUs (AMD EPYC, Intel Xeon).", "HSE06 band edges of the host in our DFT code (8 atoms): 8 s on 16 vCPUs (AMD EPYC).", "HSE06 relaxation of the host's own cell in our DFT code (8 atoms): 38 s on 8 vCPUs (Intel Xeon).", "HSE06 band edges of the host in our DFT code (8 atoms): 20 s on 8 vCPUs (AMD EPYC).", "DD-RSH-CAM single point, with a search for lower states, in our DFT code, 2 runs (48 atoms): 111 to 189 s each on 8 vCPUs (AMD EPYC).", "DD-RSH-CAM relaxation, with a search for lower states, in our DFT code, 9 runs (48 atoms): 132 to 613 s each on 8 vCPUs (AMD EPYC, Intel Xeon).", "DD-RSH-CAM band edges of the host in our DFT code (8 atoms): 10 s on 16 vCPUs (AMD EPYC).", "DD-RSH-CAM relaxation of the host's own cell in our DFT code (8 atoms): 96 s on 8 vCPUs (Intel Xeon).", "DD-RSH-CAM band edges of the host in our DFT code (8 atoms): 53 s on 8 vCPUs (Intel Xeon)."]}